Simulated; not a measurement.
{"formula": "Cs6Au2I3Br", "space_group": "C2/m", "property": "orbital make-up of the electronic states", "method": {"name": "r²SCAN+rVV10, with Löwdin's projections of the states", "program": "our DFT code", "known_error": "In our tests on 61 crystals, our DFT code and VASP agreed within 0.05 eV on a centre and 1 point on a share nine times in ten, but another choice of orbitals often changes a share by 10 to 60% of itself, and typically moves a centre by 0.1 eV, or by 0.3 for an early metal's d and 0.7 for a metal's p."}, "notes": ["Our DFT code projects the states on free atoms' orbitals, made orthogonal by Löwdin's method, and our own script averages over energy, so counts and shares are approximate.", "A shell's centre is the mean energy of the middle 80% of its filled states, over all its element's atoms, and its marks are the means around their 10% and 90% points. Its count includes its share of the bonds, so a formally empty shell has one too.", "Energies are from the valence-band top, and states are counted down to −12 eV, or −17 for Cs 5p, I 5p and Br 4p. A shell may have gaps between its marks, so its centre is a mean and needn't be a level. Weight in a distant band can pull a mark far out, and the centre too.", "The shares of the highest filled and the lowest empty state are means over any states that are degenerate with them. Those within 0.3 eV can differ, since a flatter band nearby can outweigh that state.", "The empty d shell of Cs isn't projected on, so the other atoms' shares take in part of that weight.", "These states are calculated without spin–orbit coupling, which would split Au 5d, Br 4p, Cs 5p and I 5p.", "The remaining notes are on the crystal's structure and ground state.", "In our tests on compounds of Rh, Ir, Pd, Pt or Au with oxygen or a halogen, the gap in r²SCAN+rVV10 was typically 30 to 50% narrower than HSE06's, which may itself be too wide."], "caution": "Some of these results are doubtful; see the notes after them.", "structure": {"cell": {"a": 9.091, "b": 15.747, "c": 9.08, "beta": 109.5}, "sites": [["Cs", "4i", 0.2435, 0, 0.231], ["Cs", "8j", 0.2439, 0.3332, 0.2313], ["Au", "4g", 0, 0.1667, 0], ["I", "2c", 0, 0, 0.5], ["I", "4h", 0, 0.3335, 0.5], ["Br", "2b", 0, 0.5, 0]], "relaxed_in": "r²SCAN+rVV10", "starting_structure": "a calculated one from the Alexandria database"}, "values": {"filled_shells": {"Cs 5p": {"electrons_per_atom": 6.0, "centre_eV": -7.29, "lower_mark_eV": -7.4, "upper_mark_eV": -7.2}, "Au 5d": {"electrons_per_atom": 10.0, "centre_eV": -1.05, "lower_mark_eV": -1.1, "upper_mark_eV": -0.9}, "I 5p": {"electrons_per_atom": 5.7, "centre_eV": -0.78, "lower_mark_eV": -1.1, "upper_mark_eV": -0.6}, "Br 4p": {"electrons_per_atom": 5.8, "centre_eV": -1.34, "lower_mark_eV": -1.4, "upper_mark_eV": -1.0}}, "shares_within_0.3_eV_of_the_valence_band_top_percent": {"I 5p": 14, "the rest": 86}, "shares_within_0.3_eV_of_the_conduction_band_bottom_percent": {"I 5p": 2, "Br 4p": 1, "the rest": 97}, "shares_of_the_highest_filled_state_percent": {"I 5p": 5, "the rest": 95}, "shares_of_the_lowest_empty_state_percent": {"Br 4p": 2, "the rest": 98}}, "ground_state": {"method": "r²SCAN+rVV10", "program": "our DFT code", "energy_above_hull_meV_per_atom": 69, "magnetic_order": "none"}, "notes_on_the_results": {"notes": ["The highest energy at which Cs 5p holds most of the states is −7.10 eV, and the next band begins 5.65 eV above that.", "The rest of the states lies in shells that aren't named, such as most elements' outer s, or in no orbital, as between the atoms. At the valence-band top and conduction-band bottom it is so large that the named shells are a poor description. Most metals' empty p shells aren't projected on, so their neighbours' counts and shares take in part of that weight."]}, "run_times": {"this_property": ["Our DFT code, r²SCAN+rVV10 single point with density of states (12 atoms, 48 k-points, 448-point k-mesh for the density of states): 32 s on 16 vCPUs (AMD EPYC)."]}}